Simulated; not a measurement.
{"material": "Nb(110) on CoSi(110) (FeSi structure)", "family": "metal films on ceramics with which they would react", "design": {"metal": "Nb(110)", "substrate": "CoSi(110)"}, "interface": "Nb(110) on CoSi(110) (FeSi structure)", "metal_structure": "bcc", "model": "A clean film on a clean face, at 0 K. It is strained to a common cell with at least six of its atoms to a layer, and never to a smaller one or a multiple of that, even where the two lattices match, so it usually meets the face at many different sites. The work of adhesion is the work to part them, or twice the metal's surface energy if that is less. The contact angle follows from it by the Young–Dupré equation.", "method": "r²SCAN+rVV10 with PAW at 450 eV, in the DFT code. The learned potential PET-MAD searched for the face's reconstruction and the film's placing, and DFT relaxed the lowest that it found, with the ceramic's lower half held and the film's outer layers rigid. There is no dipole correction. Each material's crystal and surface energy, and an insulator's band edges, were calculated once beforehand, and aren't among this design's timed runs.", "check_against_measurements": {"summary": "This method failed its check. On 45 pairs that would react, changes in the work of adhesion were 1.3 J/m² from those of liquid drops, mostly read at second hand, where 0.45 was allowed and predicting none gives 0.94. Under half of the large changes had the right sign. The drops' works were divided by 0.78, for temperature. A real drop lies on the products of its reaction, while this film lies on the unreacted crystal. The angle was not scored, and the height and any barrier are unchecked.", "properties": {}}, "work_of_adhesion_J_per_m2": 3.98, "work_to_part_J_per_m2": 3.98, "work_to_part_before_sides_relax_J_per_m2": 4.61, "work_to_part_by_PET_MAD_J_per_m2": 3.43, "given_back_as_sides_relax_J_per_m2": {"film": 0.34, "ceramic": 0.29}, "contact_angle_degrees": 53, "metal_surface_energy_J_per_m2": 2.48, "ceramic_surface_energy_mean_of_both_faces_J_per_m2": 2.45, "first_layer_above_highest_ceramic_atom_angstrom": 1.74, "first_layer_to_nearest_ceramic_atom": {"Nb–Si": {"least_angstrom": 2.41, "mean_angstrom": 2.6, "film_atoms": 14, "film_atoms_near_the_least": 12, "near_means_within_angstrom": 0.35}, "Nb–Co": {"least_angstrom": 2.45, "mean_angstrom": 2.87, "film_atoms": 14, "film_atoms_near_the_least": 4, "near_means_within_angstrom": 0.35}}, "in_the_top_angstrom_of_a_cell_of_the_bare_face": "2 Si and 1 Co", "area_angstrom2": 108.3, "film_principal_strains": [0.0522, -0.0426], "angle_as_laid_between_film_shortest_in_plane_bond_and_face_shortest_repeat_degrees": 49.7, "k_mesh": [3, 3, 1], "crystals": ["CoSi is indexed in P213, with a = 4.376 Å, as DFT relaxed it. It started from the Crystallography Open Database's entry 1010036, which PET-MAD relaxed first."], "structure_relaxed_by_PET_MAD": {"cell_angstrom": [[-6.188, 8.751, 0.0], [-6.188, -8.751, 0.0], [0.0, 0.0, 28.527]], "elements": ["Si", "Si", "Si", "Si", "Co", "Co", "Co", "Co", "Si", "Si", "Si", "Si", "Co", "Co", "Co", "Co", "Co", "Co", "Co", "Co", "Co", "Co", "Co", "Co", "Si", "Si", "Si", "Si", "Si", "Si", "Si", "Si", "Si", "Si", "Si", "Si", "Co", "Co", "Co", "Co", "Si", "Si", "Si", "Si", "Co", "Co", "Co", "Co", "Co", "Co", "Co", "Co", "Co", "Co", "Co", "Co", "Si", "Si", "Si", "Si", "Si", "Si", "Si", "Si", "Si", "Si", "Si", "Si", "Co", "Co", "Co", "Co", "Si", "Si", "Si", "Si", "Co", "Co", "Co", "Co", "Co", "Co", "Co", "Co", "Co", "Co", "Co", "Co", "Si", "Si", "Si", "Si", "Si", "Si", "Si", "Si", "Nb", "Nb", "Nb", "Nb", "Nb", "Nb", "Nb", "Nb", "Nb", "Nb", "Nb", "Nb", "Nb", "Nb", "Nb", "Nb", "Nb", "Nb", "Nb", "Nb", "Nb", "Nb", "Nb", "Nb", "Nb", "Nb", "Nb", "Nb", "Nb", "Nb", "Nb", "Nb", "Nb", "Nb", "Nb", "Nb", "Nb", "Nb", "Nb", "Nb", "Nb", "Nb", "Nb", "Nb", "Nb", "Nb", "Nb", "Nb", "Nb", "Nb", "Nb", "Nb", "Nb", "Nb", "Nb", "Nb"], "positions_angstrom": [[-9.147, -1.719, 5.5], [-2.959, 2.656, 5.5], [-9.147, 2.656, 5.5], [-2.959, -1.719, 5.5], [-8.607, -3.887, 6.094], [-2.418, 0.489, 6.094], [-8.607, 0.489, 6.094], [-8.607, 4.865, 6.094], [-6.723, -2.634, 6.042], [-6.723, -7.01, 6.042], [-6.723, 1.741, 6.042], [-6.723, 6.117, 6.042], [-6.255, -0.49, 6.728], [-6.255, -4.866, 6.728], [-6.255, 3.885, 6.728], [-6.255, 8.261, 6.728], [-4.607, 6.123, 6.892], [-4.607, 1.748, 6.892], [-10.795, 1.748, 6.892], [-4.607, -2.628, 6.892], [-8.393, -1.712, 7.656], [-2.205, 2.664, 7.656], [-8.393, 2.664, 7.656], [-2.205, -1.712, 7.656], [-10.289, -0.392, 7.426], [-4.101, 3.984, 7.426], [-4.101, -4.767, 7.426], [-4.101, -0.392, 7.426], [-7.729, -3.953, 8.167], [-1.541, 0.422, 8.167], [-7.729, 0.422, 8.167], [-7.729, 4.798, 8.167], [-6.16, -1.776, 8.536], [-6.16, -6.151, 8.536], [-6.16, 2.6, 8.536], [-6.16, 6.976, 8.536], [-5.522, 4.848, 9.136], [-5.522, 0.472, 9.136], [-11.71, 0.472, 9.136], [-5.522, -3.904, 9.136], [-9.87, -2.592, 9.112], [-3.682, 1.784, 9.112], [-9.87, 1.784, 9.112], [-3.682, -2.592, 9.112], [-9.282, -0.456, 9.768], [-3.094, 3.92, 9.768], [-9.282, 3.92, 9.768], [-3.094, -0.456, 9.768], [-7.732, -2.623, 10.027], [-1.535, 1.72, 10.012], [-7.72, 1.735, 10.029], [-7.723, 6.106, 10.024], [-5.301, 7.031, 10.723], [-5.285, 2.664, 10.682], [-5.298, -6.12, 10.637], [-5.302, -1.695, 10.676], [-7.158, -0.388, 10.684], [-7.152, -4.78, 10.628], [-7.133, 3.978, 10.682], [-0.962, -0.429, 10.676], [-4.644, 4.821, 11.302], [-4.661, 0.424, 11.294], [-10.851, 0.397, 11.28], [-4.649, -3.958, 11.237], [-9.312, -1.734, 11.706], [-3.103, 2.601, 11.607], [-9.322, 2.608, 11.58], [-3.129, -1.79, 11.639], [-8.618, -3.874, 12.134], [-2.46, 0.447, 12.096], [-8.64, 0.487, 12.182], [-8.6, 4.86, 12.137], [-6.757, -2.502, 12.255], [-6.728, -7.032, 12.222], [-6.709, 1.817, 12.282], [-6.725, 6.175, 12.368], [-6.221, -0.389, 12.957], [-6.18, -4.854, 12.739], [-6.1, 3.902, 12.915], [-6.247, 8.305, 13.023], [-4.596, 6.093, 13.268], [-4.545, 1.709, 13.18], [-10.855, 1.727, 13.092], [-4.656, -2.724, 13.116], [-8.373, -1.662, 13.853], [-2.035, 2.683, 13.613], [-8.458, 2.753, 13.616], [-2.306, -1.821, 13.775], [-10.252, -0.278, 13.887], [-3.896, 3.942, 13.766], [-4.212, -4.882, 13.774], [-4.236, -0.564, 13.93], [-7.528, -3.83, 14.1], [-1.946, 0.418, 14.194], [-7.711, 0.739, 14.253], [-7.662, 4.77, 14.241], [-15.259, 2.313, 15.906], [-12.437, 0.634, 15.792], [-10.736, -1.483, 16.07], [-15.065, 5.334, 16.112], [-15.468, -0.647, 16.267], [-13.314, -2.409, 16.142], [-11.5, -4.52, 15.875], [-18.312, -2.065, 15.669], [-15.988, -3.639, 15.893], [-13.787, -5.883, 16.07], [-17.79, 0.904, 15.874], [-12.37, 3.544, 15.764], [-16.204, -6.956, 15.81], [-14.34, -9.181, 16.326], [-14.927, 3.856, 18.349], [-12.665, 2.069, 18.272], [-10.492, 0.195, 18.357], [-8.342, -1.822, 18.459], [-15.392, 0.856, 18.416], [-13.136, -0.998, 18.402], [-11.011, -2.995, 18.401], [-18.023, -0.519, 18.318], [-15.829, -2.359, 18.383], [-13.62, -4.193, 18.375], [-11.426, -6.116, 18.322], [-18.47, -3.612, 18.233], [-16.246, -5.44, 18.276], [-14.031, -7.374, 18.408], [-15.156, 2.34, 20.696], [-12.946, 0.465, 20.696], [-10.736, -1.41, 20.696], [-14.714, 5.466, 20.696], [-15.598, -0.785, 20.696], [-13.388, -2.66, 20.696], [-11.178, -4.536, 20.696], [-18.25, -2.035, 20.696], [-16.04, -3.911, 20.696], [-13.83, -5.786, 20.696], [-17.808, 1.09, 20.696], [-12.504, 3.591, 20.696], [-16.482, -7.036, 20.696], [-14.272, -8.911, 20.696], [-14.935, 3.903, 23.027], [-12.725, 2.028, 23.027], [-10.515, 0.152, 23.027], [-8.305, -1.723, 23.027], [-15.377, 0.778, 23.027], [-13.167, -1.098, 23.027], [-10.957, -2.973, 23.027], [-18.029, -0.473, 23.027], [-15.819, -2.348, 23.027], [-13.609, -4.223, 23.027], [-11.399, -6.098, 23.027], [-18.471, -3.598, 23.027], [-16.261, -5.473, 23.027], [-14.051, -7.349, 23.027]]}, "structure_relaxed_by_DFT": {"cell_angstrom": [[-6.188, 8.751, 0.0], [-6.188, -8.751, 0.0], [0.0, 0.0, 28.527]], "elements": ["Si", "Si", "Si", "Si", "Co", "Co", "Co", "Co", "Si", "Si", "Si", "Si", "Co", "Co", "Co", "Co", "Co", "Co", "Co", "Co", "Co", "Co", "Co", "Co", "Si", "Si", "Si", "Si", "Si", "Si", "Si", "Si", "Si", "Si", "Si", "Si", "Co", "Co", "Co", "Co", "Si", "Si", "Si", "Si", "Co", "Co", "Co", "Co", "Co", "Co", "Co", "Co", "Co", "Co", "Co", "Co", "Si", "Si", "Si", "Si", "Si", "Si", "Si", "Si", "Si", "Si", "Si", "Si", "Co", "Co", "Co", "Co", "Si", "Si", "Si", "Si", "Co", "Co", "Co", "Co", "Co", "Co", "Co", "Co", "Co", "Co", "Co", "Co", "Si", "Si", "Si", "Si", "Si", "Si", "Si", "Si", "Nb", "Nb", "Nb", "Nb", "Nb", "Nb", "Nb", "Nb", "Nb", "Nb", "Nb", "Nb", "Nb", "Nb", "Nb", "Nb", "Nb", "Nb", "Nb", "Nb", "Nb", "Nb", "Nb", "Nb", "Nb", "Nb", "Nb", "Nb", "Nb", "Nb", "Nb", "Nb", "Nb", "Nb", "Nb", "Nb", "Nb", "Nb", "Nb", "Nb", "Nb", "Nb", "Nb", "Nb", "Nb", "Nb", "Nb", "Nb", "Nb", "Nb", "Nb", "Nb", "Nb", "Nb", "Nb", "Nb"], "positions_angstrom": [[-9.147, -1.719, 5.5], [-2.959, 2.656, 5.5], [-9.147, 2.656, 5.5], [-2.959, -1.719, 5.5], [-8.607, -3.887, 6.094], [-2.418, 0.489, 6.094], [-8.607, 0.489, 6.094], [-8.607, 4.865, 6.094], [-6.723, -2.634, 6.042], [-6.723, -7.01, 6.042], [-6.723, 1.741, 6.042], [-6.723, 6.117, 6.042], [-6.255, -0.49, 6.728], [-6.255, -4.866, 6.728], [-6.255, 3.885, 6.728], [-6.255, 8.261, 6.728], [-4.607, 6.123, 6.892], [-4.607, 1.748, 6.892], [-10.795, 1.748, 6.892], [-4.607, -2.628, 6.892], [-8.393, -1.712, 7.656], [-2.205, 2.664, 7.656], [-8.393, 2.664, 7.656], [-2.205, -1.712, 7.656], [-10.289, -0.392, 7.426], [-4.101, 3.984, 7.426], [-4.101, -4.767, 7.426], [-4.101, -0.392, 7.426], [-7.729, -3.953, 8.167], [-1.541, 0.422, 8.167], [-7.729, 0.422, 8.167], [-7.729, 4.798, 8.167], [-6.16, -1.776, 8.536], [-6.16, -6.151, 8.536], [-6.16, 2.6, 8.536], [-6.16, 6.976, 8.536], [-5.522, 4.848, 9.136], [-5.522, 0.472, 9.136], [-11.71, 0.472, 9.136], [-5.522, -3.904, 9.136], [-9.87, -2.592, 9.112], [-3.682, 1.784, 9.112], [-9.87, 1.784, 9.112], [-3.682, -2.592, 9.112], [-9.282, -0.456, 9.768], [-3.094, 3.92, 9.768], [-9.282, 3.92, 9.768], [-3.094, -0.456, 9.768], [-7.737, -2.608, 10.034], [-1.538, 1.722, 10.025], [-7.727, 1.746, 10.037], [-7.73, 6.118, 10.035], [-5.3, 7.026, 10.73], [-5.282, 2.671, 10.679], [-5.304, -6.124, 10.641], [-5.292, -1.692, 10.674], [-7.164, -0.38, 10.679], [-7.158, -4.773, 10.62], [-7.139, 3.986, 10.669], [-0.965, -0.425, 10.675], [-4.635, 4.825, 11.303], [-4.662, 0.434, 11.28], [-10.854, 0.396, 11.276], [-4.654, -3.954, 11.237], [-9.314, -1.741, 11.706], [-3.096, 2.606, 11.624], [-9.333, 2.601, 11.585], [-3.139, -1.794, 11.631], [-8.616, -3.874, 12.143], [-2.481, 0.435, 12.102], [-8.661, 0.482, 12.183], [-8.613, 4.867, 12.133], [-6.752, -2.493, 12.224], [-6.746, -7.024, 12.24], [-6.724, 1.824, 12.251], [-6.719, 6.178, 12.363], [-6.229, -0.378, 12.931], [-6.173, -4.859, 12.728], [-6.106, 3.902, 12.893], [-6.259, 8.303, 13.026], [-4.585, 6.078, 13.296], [-4.564, 1.709, 13.166], [-10.86, 1.708, 13.106], [-4.664, -2.735, 13.153], [-8.361, -1.67, 13.838], [-2.013, 2.731, 13.655], [-8.472, 2.778, 13.624], [-2.331, -1.827, 13.764], [-10.261, -0.292, 13.893], [-3.922, 3.915, 13.753], [-4.236, -4.898, 13.782], [-4.241, -0.529, 13.901], [-7.478, -3.792, 14.082], [-1.925, 0.416, 14.178], [-7.717, 0.76, 14.222], [-7.648, 4.772, 14.214], [-15.264, 2.271, 15.899], [-12.451, 0.634, 15.816], [-10.708, -1.506, 16.079], [-15.041, 5.279, 16.074], [-15.449, -0.669, 16.223], [-13.273, -2.422, 16.093], [-11.479, -4.581, 15.894], [-18.281, -2.08, 15.696], [-15.939, -3.637, 15.894], [-13.785, -5.892, 16.055], [-17.826, 0.882, 15.882], [-12.347, 3.554, 15.752], [-16.195, -6.97, 15.786], [-14.337, -9.198, 16.263], [-14.941, 3.83, 18.307], [-12.644, 2.079, 18.248], [-10.473, 0.182, 18.337], [-8.334, -1.834, 18.415], [-15.361, 0.836, 18.364], [-13.121, -0.995, 18.35], [-10.991, -3.021, 18.376], [-18.02, -0.544, 18.292], [-15.808, -2.356, 18.352], [-13.602, -4.203, 18.348], [-11.423, -6.16, 18.293], [-18.466, -3.637, 18.203], [-16.21, -5.432, 18.258], [-14.032, -7.408, 18.364], [-15.146, 2.328, 20.614], [-12.936, 0.453, 20.614], [-10.726, -1.422, 20.614], [-14.704, 5.454, 20.614], [-15.588, -0.797, 20.614], [-13.378, -2.672, 20.614], [-11.168, -4.548, 20.614], [-18.24, -2.047, 20.614], [-16.03, -3.922, 20.614], [-13.82, -5.798, 20.614], [-17.798, 1.078, 20.614], [-12.494, 3.579, 20.614], [-16.472, -7.048, 20.614], [-14.262, -8.923, 20.614], [-14.925, 3.891, 22.944], [-12.715, 2.016, 22.944], [-10.505, 0.141, 22.944], [-8.295, -1.735, 22.944], [-15.367, 0.766, 22.944], [-13.157, -1.11, 22.944], [-10.947, -2.985, 22.944], [-18.019, -0.484, 22.944], [-15.809, -2.36, 22.944], [-13.599, -4.235, 22.944], [-11.389, -6.11, 22.944], [-18.461, -3.61, 22.944], [-16.251, -5.485, 22.944], [-14.041, -7.36, 22.944]]}, "notes_on_the_results": {"warnings": ["By PET-MAD's energies of known phases, these two would react, by 0.35 eV an atom. This is their contact before any new phase has grown."]}, "run_times": ["search of a film's placings with PET-MAD (152 atoms): 104 s on 16 vCPUs (Intel Xeon).", "r²SCAN+rVV10 relaxation of a slab, 5 runs (56 to 152 atoms): 77 to 524 s each on 16 vCPUs (AMD EPYC, Intel Xeon)."]}